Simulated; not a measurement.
{"formula": "Cu3Au3Al2", "space_group": "Immm", "property": "Mössbauer parameters", "of": {"nucleus": "197Au"}, "method": {"name": "r²SCAN", "program": "dft", "known_error": "Those of linear gold(I) were 11 to 38% too small, and those of square-planar gold(III) up to 1.9 mm/s off, most of all where the measured one is near zero."}, "notes": ["Spin–orbit coupling is left out, which can move the gradients at and beside Au. In our tests it moved some heavy elements' by next to nothing, and Bi's in Bi₂Se₃ by over half.", "The line was fitted to shifts from −1.47 to +2.45 mm/s, so one outside that range may be further off."], "caution": "Some of these results are doubtful; see the notes after them.", "structure": {"cell": {"a": 4.543, "b": 4.608, "c": 11.209}, "sites": [["Cu", "2a", 0, 0, 0], ["Cu", "4j", 0.5, 0, 0.3829], ["Au", "2c", 0.5, 0.5, 0], ["Au", "4j", 0.5, 0, 0.1408], ["Al", "4i", 0, 0, 0.2495]], "relaxed_in": "r²SCAN", "starting_structure": "a calculated one from the Alexandria database"}, "values": {"sites": {"Au1": {"isomer_shift_mm_per_s": null, "quadrupole_splitting_mm_per_s": 0.1}, "Au2": {"isomer_shift_mm_per_s": null, "quadrupole_splitting_mm_per_s": -0.88, "Vzz_1e21_V_per_m2": -7.98, "asymmetry": 0.49, "Vzz_axis": "along c (towards a neighbouring Cu)"}}}, "ground_state": {"method": "r²SCAN", "program": "dft", "energy_above_hull_meV_per_atom": 76, "magnetic_order": "none"}, "notes_on_the_results": {"notes": ["The parameters are for atoms at rest. Velocities are for the γ ray of 77.3 keV. The splitting has the sign of eQVzz, for the ground level's tabulated quadrupole moment Q of +547 mb (Stone, IAEA, INDC(NDS)-0833, 2021). A site's number counts its element's sites in the structure's order.", "At Au1 the isomer shift comes out as +1.49 mm/s.", "At Au1, a coarser mesh of k-points changes the quadrupole splitting by 0.03 mm/s.", "So its gradient, in 10²¹ V/m², isn't given as a value: Vzz = +0.92 along c (towards a neighbouring Al) and η = 0.21.", "At Au2 the isomer shift comes out as +3.59 mm/s.", "At Au2, a coarser mesh of k-points changes the quadrupole splitting by 0.04 mm/s.", "By Löwdin's projections in the DFT code, Au1's d orbitals hold 9.71 electrons, and dxy + dx²−y² − (dxz + dyz)/2 − dz² is +0.05, with z along the axis of Vzz; Au2's d orbitals hold 9.62 electrons, and dxy + dx²−y² − (dxz + dyz)/2 − dz² is −0.03, with z along the axis of Vzz. These counts move charge from anions to cations, so they compare only between sites with like neighbours, and to about 0.03 electron. A positive imbalance makes Vzz more positive, but uneven p orbitals, which aren't counted, often outweigh it.", "The isomer shift is against a source in Pt, from the density at the nucleus by a straight line that is fitted to the measured shifts of 12 sites. It misses those by nearly a fifth of their range, so the shift isn't given as a value."]}, "run_times": {"this_property": ["r²SCAN single point with electric field gradients (8 atoms, 3,600 k-points): 57 s on 4 vCPUs (Intel Xeon).", "r²SCAN single point with electric field gradients on a coarser k-mesh as a check (8 atoms, 1,600 k-points): 74 s on 4 vCPUs (Intel Xeon).", "r²SCAN single point (8 atoms, 864 k-points): 80 s on 4 vCPUs (Intel Xeon).", "Together these used 14 vCPU-minutes."]}}